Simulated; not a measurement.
{"material": "ScSn₂ on GaP(110)", "family": "metallic compounds on III–V and II–VI semiconductors", "design": {"semiconductor": "GaP", "face": "(110)", "contact": "ScSn2"}, "name": "ScSn₂ on GaP(110)", "semiconductor": "GaP", "semiconductor_face": "(110)", "contact": "ScSn2", "contact_structure": "relaxed from COD 2003934", "contact_space_group": "I4_1/amd", "spin": "none, so any magnetic order is left out", "terminating_element": null, "segregated_element": null, "method": "Periodic cells of alternating semiconductor and contact, each with two interfaces and its own orientation of the contact, which takes the strain. The learned potential PET-MAD chose each cell's endings and arrangement. Our DFT code then relaxed all but the semiconductor's middle in r²SCAN (PAW, 480 eV). A barrier joins r²SCAN's Fermi level to the bulk's HSE06 band edges through the electrostatic potential in that middle, with spin–orbit coupling in the valence edge. It and the interface energy are means of the cell's two interfaces. The interface energy is against the bulk semiconductor and the strained contact, whose strain energy is the learned potential's, at the chemical potentials given, which are in the middle of any range that is left free, and against the pure element for any added atoms. That with no reservoir has each cell at the potentials that favour it least, of those that the two crystals allow. A relaxation has settled once its forces are under 0.12 eV/Å and the next step promises under 0.03 eV, or once they are under 0.35 eV/Å and two steps have gained under 0.03 eV.", "check_against_measurements": {"summary": "This method failed its comparison with measurements on such contacts. Against 47 published barriers of cleanly laid contacts on III–V crystals, nearly all pure metals and two on an antimony-covered face, it was 0.30 eV off (root mean square), and 0.19 eV too low on average. The difference between two contacts on one crystal was 0.22 eV off, which is worse than the 0.17 eV of predicting none, though the difference between two semiconductors under one metal did beat that. These compounds, the ordered alloys and interface energies are unchecked. So these values are this method's, and aren't known to be a real contact's.", "properties": {}}, "notes": ["with one cell, the barrier is that of the arrangement found, and another search could give a different one", "every interface is clean and at 0 K; the search lets the outer 3 to 4 Å of each crystal mix, which for a reactive metal can take up most or all of the contact, as that may be only 11 Å thick", "the search is short and can miss the lowest arrangement, and the barriers have no image lowering or band bending", "the k-mesh is shifted to leave out the zone's centre, so states at a band's very edge aren't sampled; a negative barrier means that the Fermi level lies in the band, and its size is rough", "VASP supplied the band edges' small steps from the k-mesh to the true extrema, and the spin–orbit shift"], "electron_barrier_eV": 1.17, "hole_barrier_eV": 1.06, "hse06_band_gap_eV": 2.23, "interface_energy_J_per_m2": 0.4, "interface_energy_with_no_reservoir_J_per_m2": 1.08, "values_are": "means over the cells", "cells_without_a_result": 0, "barrier_standard_error_eV": 0.14, "barrier_standard_error_is": "from the 0.14 eV by which such a contact's cells usually scatter", "chemical_potentials_against_the_elements_eV": {"Ga": -0.53, "P": -0.53, "Sc": -0.85, "Sn": -0.43}, "cells": [{"contact_face": "(001)", "contact_strains_percent": [1.6, -4.2], "area_angstrom2": 105.0, "formula": "Ga61P65Sc32Sn48", "electron_barrier_eV": 1.17, "hole_barrier_eV": 1.06, "interface_energy_J_per_m2": 0.4, "k_mesh": [4, 2, 1], "largest_force_eV_per_angstrom": 0.104, "relaxation_settled": true, "thickest_mixed_layer_angstrom": 0.5, "contact_atoms": 80, "contact_atoms_over_3.6_angstrom_from_the_semiconductors": 53, "structure_from_the_learned_potential": {"lattice_angstrom": [[-7.707, 5.45, 0.0], [-3.854, -10.9, 0.0], [-3.421, 1.427, 42.175]], "species": ["Sc", "Sc", "Sc", "Sc", "Sc", "Sc", "Sn", "Sn", "Sn", "Sn", "Sn", "Sn", "Sn", "Sn", "Sn", "Sn", "Sn", "Sc", "Sn", "Sc", "Sc", "Sc", "Sc", "Sc", "Sc", "Ga", "Ga", "Ga", "P", "Ga", "P", "P", "P", "Ga", "P", "P", "P", "P", "P", "Ga", "Ga", "P", "Ga", "Ga", "Ga", "Ga", "Ga", "Ga", "Ga", "Ga", "P", "P", "P", "P", "P", "Ga", "P", "Ga", "P", "Ga", "P", "Ga", "P", "Ga", "P", "Ga", "P", "Ga", "P", "Ga", "P", "Ga", "P", "Ga", "P", "Ga", "P", "Ga", "P", "Ga", "P", "Ga", "P", "Ga", "P", "Ga", "P", "Ga", "P", "Ga", "P", "Ga", "P", "Ga", "P", "Ga", "P", "Ga", "P", "Ga", "P", "Ga", "P", "Ga", "P", "Ga", "P", "Ga", "P", "Ga", "P", "Ga", "P", "Ga", "P", "Ga", "P", "Ga", "P", "Ga", "P", "Ga", "P", "Ga", "P", "P", "P", "P", "P", "P", "Ga", "Ga", "Ga", "Ga", "Ga", "Ga", "Ga", "Ga", "Ga", "Ga", "P", "P", "P", "P", "P", "P", "P", "Sc", "P", "P", "P", "Sc", "Sc", "Sn", "Sc", "Ga", "Sc", "Sc", "Sc", "Sn", "Sn", "Sn", "Sn", "Sn", "Sn", "Sn", "Sn", "Sn", "Sn", "Sn", "Sc", "Sc", "Sc", "Sc", "Sc", "Sc", "Sn", "Sn", "Sn", "Sn", "Sn", "Sn", "Sn", "Sn", "Sn", "Sn", "Sn", "Sn", "Sc", "Sc", "Sc", "Sc", "Sc", "Sc", "Sn", "Sn", "Sn", "Sn", "Sn", "Sn", "Sn", "Sn", "Sn", "Sn", "Sn", "Sn"], "cartesian_positions_angstrom": [[-4.577, 0.458, -17.19], [-6.519, 4.195, -17.142], [-2.64, -3.081, -17.142], [-8.461, -1.298, -17.107], [-4.528, -8.533, -17.107], [-6.494, -5.021, -17.043], [-7.48, 1.451, -16.822], [-3.599, -5.779, -16.5], [-9.359, -4.027, -16.63], [-5.522, -2.325, -16.552], [-1.73, -0.271, -16.348], [-7.333, -7.784, -16.277], [-6.559, -0.358, -14.736], [-2.778, -7.79, -14.551], [-8.542, 3.017, -14.557], [-8.484, -5.762, -14.413], [-4.702, -4.047, -14.291], [-5.634, 2.361, -14.372], [-2.738, 1.363, -13.892], [-3.635, -1.39, -14.107], [-7.607, -2.986, -13.93], [-11.34, -5.12, -13.87], [-5.622, -6.711, -13.771], [-1.824, -5.159, -13.581], [-5.797, 0.17, -11.967], [-5.826, -2.95, -11.734], [-9.737, -2.923, -11.701], [-1.756, -2.75, -11.747], [-3.8, -6.727, -11.707], [-5.752, 2.925, -11.641], [-7.554, -6.712, -11.645], [-7.96, -1.204, -11.712], [-7.672, 4.332, -11.632], [-5.732, -8.216, -11.431], [-3.872, -1.448, -11.492], [-1.948, -4.033, -9.697], [-5.778, -4.07, -9.638], [-5.798, 1.386, -9.664], [-9.594, -4.08, -9.623], [-3.859, -5.446, -9.699], [-7.668, -5.445, -9.658], [-1.879, 1.333, -9.568], [-7.816, -0.028, -9.596], [-7.636, 5.443, -9.599], [-3.813, -0.013, -9.584], [-1.92, -2.738, -7.716], [-5.769, -2.725, -7.709], [-9.634, -2.725, -7.707], [-5.768, -8.15, -7.676], [-5.774, 2.736, -7.668], [-7.704, -6.814, -7.728], [-3.842, -6.792, -7.738], [-7.703, 4.072, -7.695], [-7.701, -1.37, -7.69], [-3.845, -1.365, -7.678], [-3.839, 0.007, -5.761], [-5.781, -4.094, -5.787], [-7.712, -5.455, -5.783], [-5.774, 1.349, -5.778], [0.011, -0.004, -5.771], [-1.93, -4.09, -5.784], [-3.852, -5.456, -5.787], [-5.767, -9.539, -5.776], [-7.71, 0.005, -5.769], [-9.632, -4.087, -5.782], [-5.781, -8.175, -3.854], [-3.854, -1.362, -3.854], [-5.781, -2.725, -3.854], [-7.708, -6.812, -3.854], [-9.634, -2.725, -3.854], [-7.708, 4.088, -3.854], [-1.927, -2.725, -3.854], [-3.854, -6.812, -3.854], [-5.781, 2.725, -3.854], [-7.708, -1.362, -3.854], [-3.854, -5.45, -1.927], [-5.781, -9.538, -1.927], [-3.854, 0.0, -1.927], [-5.781, -4.088, -1.927], [-7.708, 0.0, -1.927], [-9.634, -4.088, -1.927], [-3.854, -10.9, -1.927], [-1.927, -4.088, -1.927], [-7.708, -5.45, -1.927], [-5.781, 1.362, -1.927], [-1.927, -2.725, 0.0], [-3.854, -6.812, 0.0], [-5.781, -8.175, 0.0], [-3.854, -1.362, 0.0], [-5.781, 2.725, 0.0], [-7.708, -1.362, 0.0], [-9.634, -2.725, 0.0], [-7.708, 4.088, 0.0], [-5.781, -2.725, 0.0], [-7.708, -6.812, 0.0], [-3.854, -10.9, 1.927], [-1.927, -4.088, 1.927], [-3.854, -5.45, 1.927], [-5.781, -9.538, 1.927], [-7.708, -5.45, 1.927], [-5.781, 1.362, 1.927], [-7.708, 0.0, 1.927], [-9.634, -4.088, 1.927], [-3.854, 0.0, 1.927], [-5.781, -4.088, 1.927], [-9.634, -2.725, 3.854], [-7.708, 4.088, 3.854], [-1.927, -2.725, 3.854], [-3.854, -6.812, 3.854], [-5.781, -2.725, 3.854], [-7.708, -6.812, 3.854], [-5.781, 2.725, 3.854], [-7.708, -1.362, 3.854], [-5.781, -8.175, 3.854], [-3.854, -1.362, 3.854], [-7.746, -0.02, 5.788], [-9.62, -4.076, 5.826], [-3.843, -10.886, 5.757], [-1.944, -4.076, 5.821], [-3.865, 0.006, 5.758], [-5.775, -4.066, 5.81], [-7.688, -5.423, 5.73], [-5.812, 1.313, 5.722], [-3.854, -5.461, 5.789], [-5.772, -9.552, 5.788], [-7.682, -6.92, 7.521], [-7.682, 4.059, 7.642], [-3.904, -1.312, 7.715], [-3.829, -6.843, 7.729], [-7.763, -1.312, 7.791], [-5.765, 2.697, 7.581], [-1.978, -2.648, 7.722], [-5.828, -2.669, 7.727], [-5.739, -8.258, 7.763], [-9.612, -2.754, 7.81], [-7.793, -5.684, 9.426], [-7.739, 0.324, 9.528], [-7.594, 5.358, 9.563], [-3.772, -5.416, 9.6], [-3.999, 0.034, 9.664], [-5.889, -4.268, 9.535], [-5.774, 1.568, 9.583], [-1.831, 1.284, 9.758], [-2.034, -3.753, 9.81], [-9.557, -4.078, 9.842], [-7.713, -7.17, 11.297], [-3.366, -6.752, 11.537], [-2.297, -1.132, 11.688], [-6.462, -3.768, 11.609], [-7.469, 4.483, 11.802], [-7.361, -0.055, 11.83], [-8.654, -2.244, 12.032], [-4.143, -9.264, 12.053], [-5.23, -1.532, 12.114], [-6.024, 2.336, 12.133], [-3.079, 1.636, 12.231], [-2.074, -4.648, 12.358], [-8.952, -5.311, 12.375], [-5.672, -6.106, 12.455], [-2.98, -2.583, 14.414], [-10.088, -3.576, 14.642], [-1.724, 0.02, 14.694], [-4.78, 0.919, 14.62], [-5.33, -7.97, 14.722], [-7.819, 2.082, 14.734], [-7.086, -4.464, 14.764], [-8.449, -7.098, 14.795], [-8.928, -0.764, 14.826], [-4.106, -5.252, 14.851], [-6.091, -1.727, 14.918], [-5.099, -3.501, 17.136], [-3.185, -7.202, 17.109], [-8.942, -5.238, 17.158], [-3.173, 1.931, 17.042], [-1.336, -1.74, 17.132], [-7.04, 0.126, 17.153], [-6.084, -6.236, 17.668], [-4.152, -9.923, 17.644], [-6.106, 2.902, 17.526], [-4.147, -0.774, 17.691], [-2.23, -4.456, 17.66], [-8.004, -2.572, 17.755], [-4.158, -5.34, 19.719], [-9.954, -3.504, 19.765], [-8.024, -7.144, 19.672], [-2.211, 0.118, 19.729], [-7.992, 1.946, 19.682], [-6.062, -1.696, 19.769], [-7.056, -4.429, 20.296], [-5.13, -8.063, 20.312], [-7.027, 4.659, 20.271], [-5.113, 1.05, 20.251], [-3.176, -2.611, 20.319], [-8.967, -0.774, 20.29], [-6.081, -6.212, 22.672], [-4.125, -9.91, 22.726], [-6.062, 2.852, 22.699], [-4.165, -0.744, 22.678], [-2.231, -4.447, 22.671], [-8.017, -2.595, 22.694], [-5.128, -3.493, 22.64], [-3.211, -7.169, 22.686], [-8.955, -5.326, 22.68], [-3.167, 1.955, 22.671], [-1.269, -1.71, 22.649], [-7.041, 0.13, 22.645]]}, "structure_relaxed_in_r2scan": {"lattice_angstrom": [[-7.707, 5.45, 0.0], [-3.854, -10.9, 0.0], [-3.422, 1.416, 42.167]], "species": ["Sc", "Sc", "Sc", "Sc", "Sc", "Sc", "Sn", "Sn", "Sn", "Sn", "Sn", "Sn", "Sn", "Sn", "Sn", "Sn", "Sn", "Sc", "Sn", "Sc", "Sc", "Sc", "Sc", "Sc", "Sc", "Ga", "Ga", "Ga", "P", "Ga", "P", "P", "P", "Ga", "P", "P", "P", "P", "P", "Ga", "Ga", "P", "Ga", "Ga", "Ga", "Ga", "Ga", "Ga", "Ga", "Ga", "P", "P", "P", "P", "P", "Ga", "P", "Ga", "P", "Ga", "P", "Ga", "P", "Ga", "P", "Ga", "P", "Ga", "P", "Ga", "P", "Ga", "P", "Ga", "P", "Ga", "P", "Ga", "P", "Ga", "P", "Ga", "P", "Ga", "P", "Ga", "P", "Ga", "P", "Ga", "P", "Ga", "P", "Ga", "P", "Ga", "P", "Ga", "P", "Ga", "P", "Ga", "P", "Ga", "P", "Ga", "P", "Ga", "P", "Ga", "P", "Ga", "P", "Ga", "P", "Ga", "P", "Ga", "P", "Ga", "P", "Ga", "P", "Ga", "P", "P", "P", "P", "P", "P", "Ga", "Ga", "Ga", "Ga", "Ga", "Ga", "Ga", "Ga", "Ga", "Ga", "P", "P", "P", "P", "P", "P", "P", "Sc", "P", "P", "P", "Sc", "Sc", "Sn", "Sc", "Ga", "Sc", "Sc", "Sc", "Sn", "Sn", "Sn", "Sn", "Sn", "Sn", "Sn", "Sn", "Sn", "Sn", "Sn", "Sc", "Sc", "Sc", "Sc", "Sc", "Sc", "Sn", "Sn", "Sn", "Sn", "Sn", "Sn", "Sn", "Sn", "Sn", "Sn", "Sn", "Sn", "Sc", "Sc", "Sc", "Sc", "Sc", "Sc", "Sn", "Sn", "Sn", "Sn", "Sn", "Sn", "Sn", "Sn", "Sn", "Sn", "Sn", "Sn"], "cartesian_positions_angstrom": [[-4.561, 0.498, -17.182], [-6.492, 4.201, -17.16], [-2.648, -3.052, -17.135], [-8.45, -1.297, -17.148], [-4.538, -8.498, -17.13], [-6.503, -4.975, -17.098], [-7.482, 1.454, -16.839], [-3.611, -5.758, -16.578], [-9.37, -4.006, -16.639], [-5.522, -2.286, -16.605], [-1.701, -0.242, -16.445], [-7.343, -7.722, -16.351], [-6.507, -0.339, -14.767], [-2.777, -7.703, -14.593], [-8.477, 3.116, -14.633], [-8.453, -5.731, -14.466], [-4.652, -4.028, -14.383], [-5.611, 2.388, -14.383], [-2.689, 1.417, -13.982], [-3.592, -1.363, -14.108], [-7.618, -2.928, -13.902], [-11.288, -5.072, -13.856], [-5.62, -6.653, -13.738], [-1.662, -5.04, -13.828], [-5.821, 0.146, -11.987], [-5.846, -2.942, -11.728], [-9.745, -2.965, -11.715], [-1.783, -2.855, -11.772], [-3.868, -6.816, -11.652], [-5.752, 2.896, -11.648], [-7.567, -6.743, -11.617], [-8.034, -1.146, -11.75], [-7.69, 4.29, -11.649], [-5.775, -8.207, -11.341], [-3.878, -1.445, -11.498], [-1.973, -4.038, -9.658], [-5.784, -4.076, -9.636], [-5.816, 1.374, -9.661], [-9.604, -4.091, -9.608], [-3.871, -5.467, -9.7], [-7.677, -5.451, -9.646], [-1.902, 1.274, -9.543], [-7.841, -0.024, -9.626], [-7.637, 5.418, -9.62], [-3.849, -0.038, -9.581], [-1.937, -2.746, -7.708], [-5.786, -2.731, -7.715], [-9.639, -2.733, -7.708], [-5.776, -8.168, -7.681], [-5.784, 2.734, -7.676], [-7.707, -6.825, -7.716], [-3.852, -6.805, -7.728], [-7.712, 4.064, -7.695], [-7.713, -1.369, -7.706], [-3.864, -1.377, -7.668], [-3.849, 0.006, -5.767], [-5.788, -4.092, -5.782], [-7.714, -5.457, -5.787], [-5.782, 1.35, -5.774], [0.008, -0.007, -5.78], [-1.933, -4.092, -5.771], [-3.858, -5.458, -5.792], [-5.773, -9.543, -5.768], [-7.715, -0.001, -5.783], [-9.635, -4.087, -5.773], [-5.781, -8.175, -3.854], [-3.854, -1.362, -3.854], [-5.781, -2.725, -3.854], [-7.708, -6.812, -3.854], [-9.634, -2.725, -3.854], [-7.708, 4.088, -3.854], [-1.927, -2.725, -3.854], [-3.854, -6.812, -3.854], [-5.781, 2.725, -3.854], [-7.708, -1.362, -3.854], [-3.854, -5.45, -1.927], [-5.781, -9.538, -1.927], [-3.854, 0.0, -1.927], [-5.781, -4.088, -1.927], [-7.708, 0.0, -1.927], [-9.634, -4.088, -1.927], [-3.854, -10.9, -1.927], [-1.927, -4.088, -1.927], [-7.708, -5.45, -1.927], [-5.781, 1.362, -1.927], [-1.927, -2.725, 0.0], [-3.854, -6.812, 0.0], [-5.781, -8.175, 0.0], [-3.854, -1.362, 0.0], [-5.781, 2.725, 0.0], [-7.708, -1.362, 0.0], [-9.634, -2.725, 0.0], [-7.708, 4.088, 0.0], [-5.781, -2.725, 0.0], [-7.708, -6.812, 0.0], [-3.854, -10.9, 1.927], [-1.927, -4.088, 1.927], [-3.854, -5.45, 1.927], [-5.781, -9.538, 1.927], [-7.708, -5.45, 1.927], [-5.781, 1.362, 1.927], [-7.708, 0.0, 1.927], [-9.634, -4.088, 1.927], [-3.854, 0.0, 1.927], [-5.781, -4.088, 1.927], [-9.634, -2.725, 3.854], [-7.708, 4.088, 3.854], [-1.927, -2.725, 3.854], [-3.854, -6.812, 3.854], [-5.781, -2.725, 3.854], [-7.708, -6.812, 3.854], [-5.781, 2.725, 3.854], [-7.708, -1.362, 3.854], [-5.781, -8.175, 3.854], [-3.854, -1.362, 3.854], [-7.745, -0.02, 5.796], [-9.621, -4.072, 5.824], [-3.843, -10.885, 5.767], [-1.943, -4.071, 5.817], [-3.866, 0.005, 5.769], [-5.777, -4.062, 5.805], [-7.689, -5.423, 5.739], [-5.811, 1.318, 5.723], [-3.855, -5.459, 5.798], [-5.774, -9.544, 5.79], [-7.692, -6.923, 7.527], [-7.683, 4.062, 7.651], [-3.906, -1.308, 7.712], [-3.834, -6.831, 7.735], [-7.756, -1.311, 7.787], [-5.771, 2.692, 7.599], [-1.981, -2.643, 7.724], [-5.822, -2.68, 7.746], [-5.744, -8.252, 7.779], [-9.615, -2.746, 7.813], [-7.802, -5.68, 9.442], [-7.76, 0.317, 9.533], [-7.59, 5.365, 9.577], [-3.753, -5.412, 9.621], [-3.96, 0.014, 9.686], [-5.891, -4.282, 9.545], [-5.769, 1.537, 9.588], [-1.831, 1.295, 9.767], [-2.031, -3.754, 9.8], [-9.562, -4.062, 9.843], [-7.706, -7.171, 11.317], [-3.343, -6.729, 11.556], [-2.336, -1.092, 11.821], [-6.499, -3.755, 11.597], [-7.466, 4.525, 11.824], [-7.371, -0.042, 11.83], [-8.642, -2.218, 12.046], [-4.13, -9.231, 12.022], [-5.268, -1.552, 12.164], [-6.075, 2.356, 12.127], [-3.038, 1.705, 12.314], [-2.057, -4.624, 12.419], [-8.946, -5.309, 12.396], [-5.665, -6.056, 12.431], [-3.03, -2.569, 14.528], [-10.056, -3.586, 14.63], [-1.7, 0.022, 14.721], [-4.74, 0.864, 14.649], [-5.335, -7.962, 14.721], [-7.882, 2.061, 14.721], [-7.05, -4.555, 14.8], [-8.546, -7.144, 14.784], [-8.959, -0.787, 14.854], [-4.094, -5.281, 14.828], [-6.143, -1.766, 14.925], [-5.05, -3.496, 17.09], [-3.192, -7.174, 17.106], [-8.964, -5.236, 17.152], [-3.154, 1.947, 17.029], [-1.289, -1.751, 17.164], [-7.02, 0.114, 17.121], [-6.082, -6.219, 17.658], [-4.142, -9.906, 17.623], [-6.079, 2.88, 17.548], [-4.12, -0.767, 17.669], [-2.201, -4.464, 17.698], [-8.003, -2.573, 17.738], [-4.154, -5.339, 19.705], [-9.95, -3.487, 19.728], [-8.012, -7.137, 19.665], [-2.211, 0.124, 19.685], [-7.983, 1.945, 19.682], [-6.038, -1.692, 19.717], [-7.048, -4.418, 20.277], [-5.121, -8.067, 20.308], [-7.03, 4.677, 20.251], [-5.115, 1.06, 20.236], [-3.173, -2.612, 20.316], [-8.937, -0.771, 20.299], [-6.093, -6.22, 22.637], [-4.134, -9.897, 22.712], [-6.057, 2.86, 22.674], [-4.148, -0.768, 22.656], [-2.217, -4.448, 22.657], [-8.014, -2.591, 22.66], [-5.134, -3.51, 22.639], [-3.21, -7.161, 22.642], [-8.975, -5.319, 22.64], [-3.179, 1.946, 22.666], [-1.23, -1.713, 22.624], [-7.017, 0.138, 22.659]]}}], "notes_on_the_results": {"notes": ["the search could add or remove atoms at the chemical potentials given, as if from a reservoir, and the interface energy includes what that gained; had the two crystals been their only source, with pure elements left over, the same cells would give 1.08 J/m², or less if those elements reacted in turn"]}, "run_times": ["structure search with the learned potential PET-MAD (206 atoms): 759 s on 16 vCPUs (Intel Xeon).", "r²SCAN relaxation in our DFT code (206 atoms): 134 s on 60 vCPUs (AMD EPYC).", "r²SCAN single point in our DFT code (206 atoms): 338 s on 60 vCPUs (AMD EPYC)."]}